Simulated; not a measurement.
{"property": "XPS core-level shifts at a defect", "host": "crystalline InGaZnO₄, with Ga and Zn ordered in rows", "formula": "InGaZnO4", "space_group": "P2/m", "defect": "W on a site of In next to an interstitial F", "symbol": "W_In–F_i(+2)", "charge": 2, "series": ["Core-level shifts of W in crystalline InGaZnO₄, with Ga and Zn ordered in rows", "Core-level shifts of F in crystalline InGaZnO₄, with Ga and Zn ordered in rows", "Core-level shifts of the host's atoms around a guest on a site of In next to an interstitial F in crystalline InGaZnO₄, with Ga and Zn ordered in rows"], "method": "Every value is calculated by DFT, and not measured, in the plane-wave PAW program VASP 6.6.1. The cell has 168 sites, on a lattice from r²SCAN in our DFT code, with one mean-value k-point, a cutoff of 410 eV, a finer grid for the density than usual and the PAW files F, Ga_d_GW, In_d, O, W_sv and Zn. The start is the lowest state of this charge in an earlier search of many sites, shapes and spins, in r²SCAN and HSE06. Its relaxation is in the meta-GGA r²SCAN, as a closed shell. That state's bonds, charges and core levels are used to choose at most three atoms, within 5.5 Å of the defect. On that structure, r²SCAN, the screened hybrid HSE06 and the GGA PBEsol give each one's binding energy as the difference of two total energies (ΔSCF), without and with a whole core hole. Its electron leaves the cell, the valence electrons relax, and the atoms and the other core electrons are held. The hole has no spin, and there is no spin–orbit coupling. Such an energy holds a constant of the PAW file, so only its shift is given, from a reference in the same supercell. Our own code aligns each cell with the perfect one by its far atoms' core levels, and takes out the potential of a charged defect's images, as Kumagai and Oba's point charges (Phys. Rev. B 89, 195205) in the crystal's calculated static permittivity. Bader charges are from critic2, with the smooth valence density summed in the whole density's basins, so they can differ from all-electron ones. The warm-ups start from neutral atoms' density, which in a charged cell draws a harmless warning from VASP's mixer (BRMIX).", "definitions": "A positive shift is to a higher binding energy. It's that between two peaks of one sample, with one Fermi level, in the limit of few defects. A defect that moves the Fermi level also moves all the peaks together, which isn't counted. A charged defect's own potential is counted, with no screening by free carriers or by a nearby defect of the other sign. The initial-state part is from the Kohn–Sham core level in the ground state, and the screening part is the rest, which is negative where the electrons screen the hole better than at the reference. The final state is the one that an SCF with a closed shell reached, and there are no satellites, widths or intensities. Few atoms lie beside a dilute defect, so a shift doesn't show that its peak could be seen. A small v is a vacancy.", "lab_check": "This method missed its lab check, whose mark was a mean miss of 25%. On 36 shifts of a host's atom with one or two known bonds changed, r²SCAN's mean miss was 0.63 eV, or 56% of the measured shifts' mean size (59% in HSE06 and 52% in PBEsol). Of the 34 that were measured at 0.3 eV or more, it gave 33 the right sign and 1 almost no shift, but it gave the smaller shift of Si–H in silicon the wrong sign. All are lines of O, C, Si, Ge or As, so no metal's line was checked, and none was measured at a lone defect in a bulk crystal. They are of the same bond at a surface, at an interface or in a film, where its strain, screening and charge differ. Our shift was too large in 13 of the 14 where our defect was charged (mostly O–H), and too small in 15 of the 22 where it was neutral. On 6 shifts between two forms of a guest, mostly in heavily doped or implanted samples, r²SCAN's mean miss was 2.55 eV (89%), with every sign right. Most of that miss is from two shifts in SiO₂ between forms of opposite charge, which it made about 2.5 times too large.", "known_error": "In our tests in r²SCAN, a cell about twice as large moved 35 shifts at 16 charged defects by a mean 0.02 eV (1.5% of their mean size) and at most 0.08, and 12 shifts at 6 neutral ones by a mean 0.04 eV (6%) and at most 0.15, at a deep defect in silicon. A cutoff of 600 eV with harder PAW files for the light elements moved 20 shifts by a mean 0.01 eV (0.7%). Like atoms' core levels in the perfect cells differ by up to 0.04 eV, and mostly by under 0.01, so a shift of under 0.1 eV means little. Searching 61 defects again, with three times the random moves, found a lower state at 7 of their 183 stable charges (4%).", "lines": [{"line": "W 4f", "atom": "W1", "which": "the defect's own W", "neighbours_in_r²SCAN": "6 O at 1.75 to 2.09 Å", "Bader_charge_in_r²SCAN_e": 3.01, "against": "the line of W_Ga(+3) in the same crystal", "note": "With the hole the lowest empty level lies only 0.11 eV in r²SCAN and 0.11 eV in PBEsol above the highest filled one, at this k-point. So some charge may have fallen towards that hole, or another final state may lie close by, and this shift is less sure. With the hole in the reference the lowest empty level lies only 0.12 eV in r²SCAN and 0.13 eV in PBEsol above the highest filled one, at this k-point, and the far atoms feel only part of the charge that they do of a hole in the perfect crystal (66% in r²SCAN and 66% in PBEsol). So some charge may have fallen towards that hole, or another final state may lie close by, and this shift is less sure.", "shift_eV": {"r²SCAN": -0.74, "HSE06": -0.78, "PBEsol": -0.74}, "agreement_between_methods": "The three methods agree on the sign. They span 0.04 eV, or 5% of their mean size.", "parts_in_r²SCAN_eV": {"initial_state": -0.69, "screening": -0.05}, "alignment_and_images_included_in_r²SCAN_eV": -0.35, "reference_sites_in_r²SCAN": [{"neighbours": "5 O at 1.79 to 2.10 Å", "Bader_charge_e": 2.94}]}, {"line": "F 1s", "atom": "F2", "which": "the defect's own F", "neighbours_in_r²SCAN": "2 In at 2.18 to 2.23 Å, 2 Zn at 2.18 to 2.65 Å and 6 O at 2.24 to 2.62 Å", "Bader_charge_in_r²SCAN_e": -0.78, "against": "the line of F_O(+1) in the same crystal", "shift_eV": {"r²SCAN": -1.22, "HSE06": -1.24, "PBEsol": -1.06}, "agreement_between_methods": "The three methods agree on the sign. They span 0.18 eV, or 15% of their mean size.", "parts_in_r²SCAN_eV": {"initial_state": -1.19, "screening": -0.03}, "alignment_and_images_included_in_r²SCAN_eV": 0.27, "reference_sites_in_r²SCAN": [{"neighbours": "1 Zn at 2.15 Å, 3 In at 2.29 to 2.31 Å and 1 O at 2.78 Å", "Bader_charge_e": -0.81}]}, {"line": "O 1s", "atom": "O3", "which": "the O whose bonds the defect changes most, or one of several such, which is on or near a site of its own, 1.8 Å from the nearest part of the defect", "neighbours_in_r²SCAN": "1 W at 1.75 Å, 1 Zn at 2.08 Å and 1 F at 2.24 Å", "Bader_charge_in_r²SCAN_e": -1.01, "against": "the line of O on the same kind of site in the perfect crystal", "shift_eV": {"r²SCAN": 1.22, "HSE06": 1.33, "PBEsol": 1.11}, "shift_from_the_mean_line_of_all_its_sites_eV": {"r²SCAN": 0.98, "HSE06": 1.09, "PBEsol": 0.88}, "agreement_between_methods": "The three methods agree on the sign. They span 0.22 eV, or 18% of their mean size.", "parts_in_r²SCAN_eV": {"initial_state": 1.47, "screening": -0.25}, "alignment_and_images_included_in_r²SCAN_eV": 0.54, "reference_sites_in_r²SCAN": [{"share": 0.25, "neighbours": "2 Ga at 1.88 to 2.15 Å and 2 Zn at 1.97 to 1.98 Å", "Bader_charge_e": -1.3, "shift_from_the_mean_eV": 0.07}, {"share": 0.25, "neighbours": "2 Ga at 1.89 to 1.90 Å and 2 Zn at 1.99 to 2.34 Å", "Bader_charge_e": -1.3, "shift_from_the_mean_eV": 0.27}, {"is_this_atom's": true, "share": 0.25, "neighbours": "1 Zn at 1.98 Å and 3 In at 2.15 to 2.17 Å", "Bader_charge_e": -1.28, "shift_from_the_mean_eV": -0.24}, {"share": 0.25, "neighbours": "1 Ga at 1.94 Å and 3 In at 2.21 to 2.23 Å", "Bader_charge_e": -1.3, "shift_from_the_mean_eV": -0.1}]}], "structure_in_r²SCAN": {"shape": "One W lies on a 6-fold site of In, with 6 O at 1.75 to 2.09 Å. One F lies between the sites, with 2 In at 2.18 to 2.23 Å, 2 Zn at 2.18 to 2.65 Å and 6 O at 2.24 to 2.62 Å. Those two atoms are 3.62 Å apart. Of the host's other atoms, these have drawn apart: In–O from 2.17 to 3.11 Å. The site of In that holds W is of kind 1 of 2, which has 6 O at 2.17 to 2.23 Å in the perfect crystal.", "largest_force_eV_per_Å": 0.04, "triplet_above_the_closed_shell_at_this_structure_and_k_point_eV": 2.46, "nearest_and_most_shifted_atoms": {"columns": "atom, x, y and z (Å from the defect's middle), Bader charge (e), and initial-state shift (eV; F 1s, In 3d, O 1s, W 4f and Zn 2p) from its own site in the perfect crystal, or for one of the defect's own atoms from its reference", "rows": ["W1 -1.388 0.882 0.751 +3.01 -0.69", "F2 1.389 -0.882 -0.751 -0.78 -1.19", "O3 -0.292 0.592 -0.588 -1.01 +1.47", "O4 -1.282 -0.837 1.586 -1.21 +1.79", "O5 0.035 1.651 1.794 -1.22 +1.54", "O6 -2.919 1.700 1.669 -1.24 +1.31", "O7 -2.906 0.010 -0.373 -1.28 +1.06", "O8 -1.496 2.713 -0.244 -1.25 +0.97", "In9 0.376 -2.163 0.692 +1.96 +1.05", "Zn10 0.272 -0.112 -2.462 +1.39 +0.52", "In11 2.022 0.786 0.587 +1.97 +1.16", "O12 2.023 -3.168 -0.307 -1.26 +0.22", "O13 3.743 -0.089 -0.439 -1.28 +0.33", "O14 1.895 -1.036 1.762 -1.27 +0.87", "O15 0.186 -2.077 -2.730 -1.29 +0.43", "O16 1.996 0.895 -2.581 -1.30 +0.39", "In17 -3.056 -2.054 0.604 +1.94 +1.02"]}, "references": {"F_O(+1)": "One F lies on a 4-fold site of O, with 1 Zn at 2.15 Å, 3 In at 2.29 to 2.31 Å and 1 O at 2.78 Å. The site of O that holds F is of kind 3 of 4, which has 1 Zn at 1.98 Å and 3 In at 2.15 to 2.17 Å in the perfect crystal.", "W_Ga(+3)": "One W lies on a 5-fold site of Ga, with 5 O at 1.79 to 2.10 Å."}, "primitive_cell_Å": ["6.6346 0.0248 0.0275", "-1.6479 2.8543 0.0000", "1.6985 0.9806 8.6074"], "supercell_matrix": [[-2, -3, 1], [0, 3, -1], [-1, -3, -1]], "nearest_image_Å": 13.2}, "run_times": ["r²SCAN relaxation in VASP, with core levels and a triplet's single point, 3 runs (168 to 169 atoms): 2,508 to 3,416 s each on 16 vCPUs (AMD EPYC, Intel Xeon).", "r²SCAN relaxation of the perfect cell in VASP, with core levels (168 atoms): 1,183 s on 16 vCPUs (AMD EPYC).", "r²SCAN single point in VASP, and its Bader charges in critic2, 4 runs (168 to 169 atoms): 670 to 777 s each on 16 vCPUs (AMD EPYC, Intel Xeon).", "r²SCAN single points without a core hole and with each, in VASP, from a semilocal warm-up, 4 runs (168 to 169 atoms): 1,199 to 3,239 s each on 16 vCPUs (AMD EPYC).", "HSE06 single point without a core hole, in VASP, from a semilocal warm-up, 4 runs (168 to 169 atoms): 2,840 to 3,777 s each on 16 vCPUs (AMD EPYC, Intel Xeon).", "HSE06 single point with a core hole, in VASP, from a semilocal warm-up, 9 runs (168 to 169 atoms): 2,514 to 5,322 s each on 16 vCPUs (AMD EPYC, Intel Xeon).", "PBEsol single points without a core hole and with each, in VASP, from a semilocal warm-up, 4 runs (168 to 169 atoms): 424 to 3,202 s each on 16 vCPUs (AMD EPYC).", "PBEsol single point without a core hole, in VASP, from a semilocal warm-up (168 atoms): 293 s on 16 vCPUs (AMD EPYC)."]}